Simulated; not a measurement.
{"formula": "C2H8N2O3", "space_group": "Pna2_1", "property": "effective masses", "method": {"name": "r²SCAN+rVV10 without spin–orbit coupling or phonons, as the bare bands' conductivity masses, averaged over each edge's carriers at 300 K", "program": "The DFT code and BoltzTraP2 26.3.1"}, "notes": ["A carrier's mass is the harmonic mean over directions.", "The distance to the next band is the least at one k-point, among the states within 0.1 eV of the edge.", "A density-of-states mass gives the effective density of states at 300 K, and can lie under the conductivity mass where a band isn't parabolic.", "Values are capped at 50 mₑ. A heavier mass is only rough, and the interpolation's noise can make it far too light.", "Coordinates of k are in the reciprocal axes of the conventional cell.", "The remaining notes are on the crystal's structure and ground state.", "In a crystal of molecules, the gap in r²SCAN+rVV10 was typically 35 to 45% narrower than by G₀W₀ in our tests."], "values": {"electron_mass_mₑ": 20, "electron_masses_by_direction_mₑ": {"along c": 10, "along a": 26, "along b": "over 50"}, "electron_density_of_states_mass_mₑ": 17, "effective_density_of_conduction_states_at_300_K_per_cm3": 1.8e+21, "conduction_bottom_at": "zone-boundary point k = (0, 0.5, 0.5)", "distance_to_the_next_conduction_band_eV": 0.0, "hole_mass_mₑ": 49, "hole_masses_by_direction_mₑ": {"along b": 36, "along a": 49, "along c": "over 50"}, "hole_density_of_states_mass_mₑ": 18, "effective_density_of_valence_states_at_300_K_per_cm3": 1.9e+21, "valence_top_at": "Γ", "distance_to_the_next_valence_band_eV": 0.0}, "structure": {"cell": {"a": 9.846, "b": 9.481, "c": 5.444}, "sites": [["C", "4a", 0.1827, 0.0572, 0], ["C", "4a", 0.2035, 0.925, 0.3889], ["H", "4a", 0.0951, -0.0042, 0.9418], ["H", "4a", 0.1222, 0.8511, 0.3464], ["H", "4a", 0.1405, 0.5201, 0.6942], ["H", "4a", 0.151, 0.148, 0.1079], ["H", "4a", 0.163, 0.0195, 0.4747], ["H", "4a", 0.2031, 0.3774, 0.5618], ["H", "4a", 0.2209, 0.3767, 1.0078], ["H", "4a", 0.2411, 0.0919, 0.8416], ["O", "4a", 0.0187, 0.3994, 0.2869], ["O", "4a", 0.0493, 0.235, 0.5598], ["O", "4a", 0.1523, 0.7265, 0.9104], ["N", "4a", 0.0285, 0.6982, 0.9201], ["N", "4a", 0.2303, 0.4671, 0.6558]], "relaxed_in": "r²SCAN+rVV10", "starting_structure": "a measured one from the Crystallography Open Database"}, "ground_state": {"method": "r²SCAN+rVV10", "program": "dft", "energy_above_hull_meV_per_atom": 397, "magnetic_order": "none"}, "notes_on_the_results": {"notes": ["Electrons, whose edge lies at the zone-boundary point k = (0, 0.5, 0.5): 10.4 mₑ along c, 26.5 along a and 56 along b, with a harmonic mean of 19.7. Their density-of-states mass, with all bands and valleys, is 17.1 mₑ. Two bands meet at the edge, to within 5 meV.", "Holes, whose edge lies at Γ: 35.6 mₑ along b, 49.4 along a and 74 along c, with a harmonic mean of 48.5. Their density-of-states mass, with all bands and valleys, is 17.9 mₑ. At the edge's own wavevector, the next band lies 0.07 eV lower. Among the states within 0.1 eV of the edge, that vertical distance falls to zero.", "The remaining notes are on the crystal's structure and ground state.", "Its volume ends 9% smaller than in the measured structure from which it began. The calculation leaves out thermal and zero-point expansion."], "on_the_method": {"known_error": "We have no test on crystals of molecules or on bands as narrow as its electrons' and holes', whose masses depend strongly on the functional, and whose real carriers often hop as small polarons."}}, "run_times": {"this_property": ["r²SCAN+rVV10 single point with band energies, 4 runs (60 atoms, 24 k-points): from 10 s (bands at 28 k-points) to 50 s (bands at 320 k-points) on 16 vCPUs (AMD EPYC), summing to 2.2 min.", "BoltzTraP2, band interpolation and Boltzmann transport (60 atoms, 8 bands, 103 irreducible k-points): 3 s on 4 vCPUs (Intel Xeon).", "Together these used 36 vCPU-minutes."]}}